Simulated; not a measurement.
{"formula": "Co3(PO4)2", "space_group": "P2_1/c", "property": "refractive index and optical absorption", "method": {"name": "r²SCAN+U by independent particles, moved to HSE06's gap, without excitons, local fields, phonons or spin–orbit coupling", "program": "dft", "known_error": "We have no test on magnets, and in our tests on 54 other crystals with direct gaps over 1.2 eV, it missed the refractive index measured below the gap by 3% on average."}, "notes": ["In a magnet one shift for all transitions is crude, and those within an ion's own shell, which colour many such crystals, are missing.", "The onsets share the error of HSE06's gap. In our tests on 44 magnetic insulators of 3d metals, HSE06 missed the measured gap, mostly an edge of absorption, by 0.7 eV on average, and was usually too wide.", "Coordinates of k are in the reciprocal axes of the conventional cell.", "The remaining notes are on the crystal's structure and ground state.", "In our tests on oxides, the gap in r²SCAN with a U missed measured ones by 0.5 eV on average, and was about as often too wide as too narrow.", "r²SCAN+U can choose the wrong magnetic order, or give one to a crystal that really has none."], "caution": "The crystal's structure or ground state is in some doubt; see the notes after the results.", "structure": {"cell": {"a": 5.942, "b": 4.758, "c": 10.297, "beta": 91.35}, "sites": [["Co", "2a", 0, 0, 0], ["Co", "4e", 0.2636, 0.0166, 0.7253], ["P", "4e", 0.2428, 0.5718, 0.9034], ["O", "4e", 0.0302, 0.7237, 0.8403], ["O", "4e", 0.2251, 0.2509, 0.8974], ["O", "4e", 0.25, 0.6854, 0.043], ["O", "4e", 0.4354, 0.6833, 0.8204]], "relaxed_in": "r²SCAN+U (U = 2.3 eV on Co)", "starting_structure": "a calculated one from the Materials Project"}, "values": {"refractive_index_at_long_wavelengths": 1.74, "electronic_permittivity": 3.03, "refractive_index_at_589_nm": 1.76, "refractive_index_at_589_nm_by_polarisation": {"at 41° from a": 1.73, "at 40° from c": 1.78, "along b": 1.78}, "birefringence_at_long_wavelengths": 0.052, "birefringence_at_589_nm": 0.055, "abbe_number": 52, "onset_of_direct_absorption_at_1_per_μm_eV": 4.74, "onset_above_band_gap_eV": 0.25, "onset_of_direct_absorption_at_10_per_μm_eV": 5.85, "direct_absorption_at_589_nm_per_μm": 0, "efficiency_of_an_ideal_solar_cell_0.5_μm_thick_by_direct_absorption_percent": 0.0}, "ground_state": {"method": "r²SCAN+U", "program": "dft", "energy_above_hull_meV_per_atom": 5, "magnetic_order": "ferrimagnetic", "kind_of_order_is_decided_in_this_method": false}, "notes_on_the_results": {"notes": ["Every transition is moved up by 1.13 eV, which makes the least direct gap 4.57 eV, as in HSE06. The band gap in HSE06 is 4.49 eV, and without a phonon or the flip of a spin nothing is absorbed between the two.", "The transition across r²SCAN+U's least direct gap, at the zone-boundary point k = (0, 0.5, 0), is weak: its Kane energy 2|p|²/m is 0.02 eV, as a mean over polarisations. No transition at that point up to 3.0 eV higher has a mean Kane energy of 1 eV.", "Some polarisation reaches 1 per μm at 4.72 eV, and at 4.82 eV all of them do, a spread of 0.09 eV. The first polarisation lies at 36° from a and the last at 40° from a, 76° apart.", "The remaining notes are on the crystal's structure and ground state.", "The crystal lies 5 meV per atom above another structure of this formula, a measured one (COD 1536087) in space group P2_1/c too but with its atoms arranged differently.", "The magnetic order is undecided, since the lowest states are too close to rank with confidence.", "The gap depends on the order: in r²SCAN+U and on the same k-points, another state, with opposed spins and no net moment, has a gap that is 0.09 eV wider."]}, "run_times": {"this_property": ["HSE06 single point with band energies (26 atoms, 16 k-points, bands at 5 k-points, spin-polarised): 2.4 min on 16 vCPUs (AMD EPYC).", "r²SCAN+U single point with independent-particle optics, 2 runs (26 atoms, 128 k-points, spin-polarised): 4.1 min (1 k-point for the optics, 69 empty bands) and 18 min (98 empty bands) on 16 vCPUs (AMD EPYC).", "Together these used 6.6 vCPU-hours."]}}